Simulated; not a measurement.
{"subject": "Diffusion of one Pb adatom on monolayer WSe₂", "series": ["Adatoms on monolayer WSe₂, in which the adatom changes", "Pb adatoms on free-standing monolayers, in which the monolayer changes"], "substrate": "The cell has W₁₆Se₃₂ and one adatom, in 13.20 × 13.20 Å at 60°, and is 18.8 Å high. The sheet is free-standing, with no atom held, and its unstrained r²SCAN+rVV10 lattice constant is 3.299 Å. The clean slab was relaxed in each semilocal method, also from one random shake, which found nothing lower by over 0.02 eV.", "method": {"r²SCAN+rVV10": "Plane-wave PAW in the DFT code, with a cutoff of 450 eV (the middle of a smooth one), 2 × 2 k-points centred on Γ, Gaussian smearing of 0.01 eV extrapolated to zero, and a dipole correction. Spin is collinear, with a free moment. Each site and saddle is converged to 0.03 eV/Å on DFT's own forces, and each saddle's DFT curvature along its path is negative or nearly zero, unless a doubt says otherwise. Forces had an SCF tolerance of 1e-6 eV an atom, which is looser than the default. Each energy had the default, and the program's search for lower electronic states.", "rev-vdW-DF2": "Converged in the same way at its own lattice constant (+0.2%), with a cutoff of 420 eV. Its points began at r²SCAN+rVV10's, and it had no search of its own for other sites or paths.", "PBEsol": "Converged in the same way at its own lattice constant (-0.9%), with a cutoff of 420 eV. Its points began at r²SCAN+rVV10's, and it had no search of its own for other sites or paths.", "HSE06+D3(BJ)": "Single points on r²SCAN+rVV10's structures, at 420 eV, with the search for lower electronic states. D3 has its published weights, under which its coefficients can jump along a path, so the barriers are HSE06's without it. Only each route's highest saddle was repeated.", "search": "The learned potential PET-MAD-S v1.6.0, corrected to this case's 40 r²SCAN+rVV10 points, proposed the structures. From 6 unlike places it found 1 site and traced 1 path between sites. Exchange with the surface's atoms isn't covered. Every energy here is DFT's, but which sites a saddle joins, and the stability of each point in other directions, rest on that corrected potential.", "left_out": "The energies have no zero-point or thermal part, and no spin–orbit coupling. The cell is neutral, and the surface has no defects but those named."}, "known_errors": ["Against 87 measured barriers on flat faces, mostly of metals, r²SCAN+rVV10's median error is 26% (0.08 eV), more often too high than too low, which misses our mark of 20%. Between cases that share an adatom or a substrate and differ by over 0.1 eV, it has the right order in 169 of 186 pairs, with a mean error of 47% of the mean difference. The measurements have errors too, and those of different laboratories sometimes differ severalfold. Only 9 of them aren't on metals (Ge(001), Si(001), TiO2(110), graphene), and there the median error is 31% (0.09 eV), or 26% in PBEsol.", "Against 26 measured adsorption energies of metal atoms, nearly all on metals, r²SCAN+rVV10's median error is 26% (0.53 eV; always guessing the measured median gives 15%), and it binds too strongly in 21. That misses our mark of 10%.", "A harder search from other starts, begun on another potential, was made for 10 random cases of this sort. It changed 1 of 8 barriers by over 0.03 eV (+0.03 eV), and 1 more had a value in only one of the searches. Rearranged structures are only met by chance, and it met one over 0.1 eV below the usual search's lowest in none of those cases. In one its lowest site was 0.4 eV (15%) higher.", "In 5 random cases on sheets, a wider cell changed barriers by a mean of 0.01 eV (2% of their mean size) and at most 0.02 eV, and adsorption energies by a mean of 0.03 eV (1% of their mean size) and at most 0.08 eV. In 1 case the larger cell gave no barrier."], "meanings": "An adsorption energy is from the clean slab and the free atom, and is negative where the atom binds. A barrier for hopping is the highest saddle on the lowest route that was found from the adatom's lowest site to a copy of it, less that site's energy. A structure counts as rearranged, and not as a site, if an atom of the slab has left its place, or if the adatom lies over 2 Å below where it would touch the slab from above (by covalent radii).", "energies_eV": {"barrier for hopping, in the easiest direction": {"r²SCAN+rVV10": 0.244, "rev-vdW-DF2": 0.202, "PBEsol": 0.192, "HSE06": 0.259}, "adsorption energy": {"r²SCAN+rVV10": -0.923, "rev-vdW-DF2": -0.944, "PBEsol": -0.93, "HSE06+D3(BJ)": -1.172}}, "agreement_between_methods": ["The barrier for hopping spans 0.067 eV among these 4 methods, or 30% of their mean size.", "The adsorption energy spans 0.249 eV among these 4 methods, or 25% of their mean size.", "They agree on the sign of each energy that more than one of them gives."], "rates_per_second": {"about": "At 25, 100, 250 and 400 °C, for crossing one copy of that saddle from the site that its barrier counts from, by transition-state theory with no tunnelling or recrossing. Every method takes r²SCAN+rVV10's prefactors, which treat the adatom alone, on a held slab, as a quantum harmonic oscillator. The prefactors haven't been checked against measurements, and an error of 0.1 eV in a barrier changes a rate 49-fold at 25 °C and 5.6-fold at 400 °C.", "hopping, in the easiest direction": {"prefactor": "3.5e11, 3.4e11, 3.4e11, 3.4e11 (from vibrations of 0.3, 0.3 and 2.1 THz at the site, and 0.4 and 1.4 THz across the saddle)", "r²SCAN+rVV10": "2.6e7, 1.7e8, 1.5e9, 5.1e9", "rev-vdW-DF2": "1.3e8, 6.4e8, 3.9e9, 1.1e10", "PBEsol": "2.0e8, 8.8e8, 4.9e9, 1.3e10", "HSE06": "1.4e7, 1.1e8, 1.1e9, 4.0e9", "fastest_over_slowest": "14, 8, 4.4, 3.2"}}, "routes_in_r²SCAN+rVV10": {"barrier for hopping, in the easiest direction": "Routes of this height span the whole plane. On the corrected potential one of them has 1 move, of 3.3 Å, and advances by (3.3, 0.0) Å."}, "sites_and_saddles_in_r²SCAN+rVV10": {"lowest site": {"place": "the site above Se", "nearest_neighbours_A": "1 Se at 2.80", "height_over_the_clean_slab's_outermost_atom_A": 2.75, "most_displaced_atom_of_the_slab": "Se, by 0.04 Å", "adatom's_Bader_charge_e": 0.17, "adatom's_Hirshfeld_moment_muB": 1.49, "cell's_moment_muB": 2.0, "highest_filled_and_lowest_empty_level_at_the_sampled_k_points_from_the_vacuum_eV": {"r²SCAN+rVV10": [-4.27, -3.37], "HSE06+D3(BJ)": [-4.34, -3.16]}, "atoms_around_the_adatom_A": "Pb 0.00 0.00 0.00; Se 0.02 0.00 -2.80; Se -3.28 0.00 -2.75; Se -1.63 2.86 -2.75; Se -1.63 -2.85 -2.75; Se 1.66 2.86 -2.75; Se 1.67 -2.85 -2.75; Se 3.31 0.00 -2.75"}, "saddle of the hop": {"energy_over_the_lowest_site_eV": 0.244, "place": "0.5 Å from a hexagon's centre", "nearest_neighbours_A": "2 Se at 3.20, 1 Se at 3.59", "height_over_the_clean_slab's_outermost_atom_A": 2.71, "most_displaced_atom_of_the_slab": "W, by 0.02 Å", "adatom's_Bader_charge_e": 0.2, "adatom's_Hirshfeld_moment_muB": 1.48, "cell's_moment_muB": 2.0, "highest_filled_and_lowest_empty_level_at_the_sampled_k_points_from_the_vacuum_eV": {"r²SCAN+rVV10": [-3.98, -3.68], "HSE06+D3(BJ)": [-4.02, -3.48]}, "adatom's_rough_share_of_the_motion_along_the_path": 0.79, "atoms_around_the_adatom_A": "Pb 0.00 0.00 0.00; Se -1.63 -0.50 -2.71; Se 1.63 -0.50 -2.71; Se 0.00 2.35 -2.70; Se 0.00 -3.35 -2.72; W 0.00 -1.46 -4.40"}}, "clean_surface": {"band_edges_on_a_Γ_centred_3x3_mesh_from_the_vacuum_eV": {"r²SCAN+rVV10": [-5.35, -3.64], "HSE06+D3(BJ)": [-5.48, -3.44]}, "the_same_at_the_k_points_of_the_adatom's_runs,_which_can_miss_the_edges": {"r²SCAN+rVV10": [-5.51, -3.41], "HSE06+D3(BJ)": [-5.66, -3.18]}}, "free_atom": {"moment_muB": {"r²SCAN+rVV10": 2.0, "rev-vdW-DF2": 2.0, "PBEsol": 2.0, "HSE06+D3(BJ)": 2.0}, "has_fractional_occupations_in": ["rev-vdW-DF2", "PBEsol"]}, "run_times": ["r²SCAN+rVV10 scan of a sheet's lattice constant in the DFT code (3 atoms): 15 s on 8 vCPUs (AMD EPYC).", "r²SCAN+rVV10 relaxation of a clean slab (48 atoms): 190 s on 16 vCPUs (AMD EPYC).", "search for sites and paths on the learned potential PET-MAD-S v1.6.0 (49 atoms): 62 s on 8 vCPUs (AMD EPYC).", "r²SCAN+rVV10 single points that steer the search in the DFT code, 6 runs (49 atoms): 16 to 21 s each on one H100.", "search for sites and paths on the learned potential PET-MAD-S v1.6.0, corrected to the DFT points so far, 4 runs (49 atoms): 102 to 176 s each on 8 vCPUs (AMD EPYC).", "r²SCAN+rVV10 points that settle a minimum, and its search for lower states, in the DFT code (49 atoms): 33 s on one H100.", "r²SCAN+rVV10 points that settle a saddle, and its search for lower states, in the DFT code, 2 runs (49 atoms): 140 to 203 s each on one H100.", "r²SCAN+rVV10 single point of a clean slab, with the search for lower states, in the DFT code (48 atoms): 168 s on 16 vCPUs (AMD EPYC).", "r²SCAN+rVV10 states of a free atom in the DFT code (1 atoms): 122 s on 8 vCPUs (AMD EPYC).", "r²SCAN+rVV10 single point of a clean slab, for its band edges, in the DFT code (48 atoms): 8 s on one H200.", "r²SCAN+rVV10 single points for the adatom's vibrations in the DFT code, 2 runs (49 atoms): 24 to 40 s each on one H100.", "rev-vdW-DF2 scan of a sheet's lattice constant in the DFT code (3 atoms): 22 s on 8 vCPUs (AMD EPYC).", "rev-vdW-DF2 relaxation of a clean slab, 2 runs (48 atoms): 28 to 226 s each on 16 vCPUs (Intel Xeon).", "rev-vdW-DF2 single point of a clean slab, with the search for lower states, in the DFT code (48 atoms): 161 s on 16 vCPUs (Intel Xeon).", "rev-vdW-DF2 states of a free atom in the DFT code (1 atoms): 44 s on 8 vCPUs (AMD EPYC).", "rev-vdW-DF2 points that settle a minimum, and its search for lower states, in the DFT code (49 atoms): 27 s on one H100.", "rev-vdW-DF2 points that settle a saddle, and its search for lower states, in the DFT code (49 atoms): 118 s on one H100.", "PBEsol scan of a sheet's lattice constant in the DFT code (3 atoms): 18 s on 8 vCPUs (AMD EPYC).", "PBEsol relaxation of a clean slab, 2 runs (48 atoms): 20 to 72 s each on 16 vCPUs (AMD EPYC, Intel Xeon).", "PBEsol single point of a clean slab, with the search for lower states, in the DFT code (48 atoms): 121 s on 16 vCPUs (Intel Xeon).", "PBEsol states of a free atom in the DFT code (1 atoms): 67 s on 8 vCPUs (AMD EPYC).", "PBEsol points that settle a minimum, and its search for lower states, in the DFT code (49 atoms): 35 s on one H100.", "PBEsol points that settle a saddle, and its search for lower states, in the DFT code (49 atoms): 62 s on one H100.", "HSE06+D3(BJ) single point of a clean slab, with the search for lower states, in the DFT code (48 atoms): 1,375 s on 32 vCPUs (AMD EPYC 9755).", "HSE06+D3(BJ) states of a free atom in the DFT code (1 atoms): 391 s on 8 vCPUs (Intel Xeon).", "HSE06+D3(BJ) single point of a clean slab, for its band edges, in the DFT code (48 atoms): 103 s on 32 vCPUs (AMD EPYC 9755).", "HSE06+D3(BJ) single points, with the search for lower states, in the DFT code (49 atoms): 104 s on one H100."]}